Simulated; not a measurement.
{"formula": "Fe2ScSnO6", "space_group": "P1", "property": "infrared spectrum", "method": {"name": "r²SCAN+U (U = 2.5 eV on Fe), from the harmonic vibrations at Γ and the Born charges, with those charges from Berry phases, and with the electronic permittivity in HSE06", "program": "dft", "known_error": "In our tests of r²SCAN on 200 measured infrared and Raman lines of 41 crystals, half of the frequencies were within 1.6% and nine in ten within 7%, soft ones worst, but no intensity was compared with a measurement; none of those tests was on a magnet."}, "notes": ["In our tests HSE06's electronic permittivity was 5% below the measured one in MnO, and 7 to 25% below PBEsol+U's in four oxides.", "By symmetry, the optical modes are 27A, seen in both Raman and infrared spectra.", "Only a few kinds of bond are examined in naming a mode's motion, so it may also stretch others.", "The lines are at their harmonic, transverse frequencies. Stability away from Γ wasn't calculated. Intensities are areas, averaged over directions and for a mole of the formula as it's written. A relative one has the largest as 100. Only the main shares of the kinetic energy are given.", "The values leave out spin–orbit coupling.", "The remaining notes are on the crystal's structure and ground state.", "In our tests on oxides, the gap in r²SCAN with a U missed measured ones by 0.5 eV on average, and was about as often too wide as too narrow.", "r²SCAN+U can choose the wrong magnetic order, or give one to a crystal that really has none."], "caution": "The crystal's structure or ground state is in some doubt; see the notes after the results.", "structure": {"cell": {"a": 5.236, "b": 5.253, "c": 5.597, "alpha": 117.18, "beta": 90.78, "gamma": 119.86}, "sites": [["Fe", "1a", 0, 0, 0], ["Fe", "1a", 0.4889, 0.9829, 0.4843], ["Sc", "1a", 0.2787, 0.5619, 0.8598], ["Sn", "1a", 0.7847, 0.5761, 0.3728], ["O", "1a", 0.0842, 0.4936, 0.1807], ["O", "1a", 0.1957, 0.0732, 0.6611], ["O", "1a", 0.3928, 0.0835, 0.1739], ["O", "1a", 0.5892, 0.7855, 0.6717], ["O", "1a", 0.675, 0.7722, 0.1816], ["O", "1a", 0.8696, 0.4536, 0.6613]], "relaxed_in": "r²SCAN+U (U = 2.5 eV on Fe)", "starting_structure": "a calculated one from the Alexandria database"}, "values": {"infrared_active_lines": 27, "strongest_line_cm-1": 278, "its_intensity_km_per_mol": 1400, "total_intensity_km_per_mol": 9041, "highest_polar_longitudinal_frequency_cm-1": 701, "lines": [{"frequency_cm-1": 157, "symmetry": "A", "relative_intensity": 0, "raman_active": true, "kinetic_energy": "Fe 60%, Sn 19%"}, {"frequency_cm-1": 194, "symmetry": "A", "relative_intensity": 1, "raman_active": true, "kinetic_energy": "Fe 64%, Sn 27%"}, {"frequency_cm-1": 203, "symmetry": "A", "relative_intensity": 2, "raman_active": true, "kinetic_energy": "Fe 63%, Sn 24%"}, {"frequency_cm-1": 207, "symmetry": "A", "relative_intensity": 4, "raman_active": true, "kinetic_energy": "Fe 66%, Sn 26%"}, {"frequency_cm-1": 235, "symmetry": "A", "relative_intensity": 6, "raman_active": true, "kinetic_energy": "Fe 52%, Sc 26%, O 17%"}, {"frequency_cm-1": 240, "symmetry": "A", "relative_intensity": 4, "raman_active": true, "kinetic_energy": "Sc 41%, Fe 39%"}, {"frequency_cm-1": 257, "symmetry": "A", "relative_intensity": 15, "raman_active": true, "kinetic_energy": "O 79%"}, {"frequency_cm-1": 268, "symmetry": "A", "relative_intensity": 21, "raman_active": true, "kinetic_energy": "O 67%, Sn 16%"}, {"frequency_cm-1": 278, "symmetry": "A", "relative_intensity": 100, "raman_active": true, "kinetic_energy": "O 67%, Sc 26%"}, {"frequency_cm-1": 285, "symmetry": "A", "relative_intensity": 18, "raman_active": true, "kinetic_energy": "O 67%, Fe 16%, Sc 15%"}, {"frequency_cm-1": 296, "symmetry": "A", "relative_intensity": 11, "raman_active": true, "kinetic_energy": "O 64%, Sc 19%"}, {"frequency_cm-1": 319, "symmetry": "A", "relative_intensity": 38, "raman_active": true, "kinetic_energy": "O 39%, Sc 28%, Fe 18%"}, {"frequency_cm-1": 334, "symmetry": "A", "relative_intensity": 43, "raman_active": true, "kinetic_energy": "O 54%, Sc 18%, Fe 15%"}, {"frequency_cm-1": 347, "symmetry": "A", "relative_intensity": 4, "raman_active": true, "kinetic_energy": "Fe 35%, O 28%, Sc 27%"}, {"frequency_cm-1": 369, "symmetry": "A", "relative_intensity": 79, "raman_active": true, "kinetic_energy": "O 81%", "motion": "stretches Fe–O"}, {"frequency_cm-1": 381, "symmetry": "A", "relative_intensity": 7, "raman_active": true, "kinetic_energy": "O 86%"}, {"frequency_cm-1": 399, "symmetry": "A", "relative_intensity": 60, "raman_active": true, "kinetic_energy": "O 81%", "motion": "stretches Fe–O"}, {"frequency_cm-1": 432, "symmetry": "A", "relative_intensity": 47, "raman_active": true, "kinetic_energy": "O 93%", "motion": "stretches Sn–O and Fe–O"}, {"frequency_cm-1": 448, "symmetry": "A", "relative_intensity": 56, "raman_active": true, "kinetic_energy": "O 94%", "motion": "stretches Fe–O and Sn–O"}, {"frequency_cm-1": 454, "symmetry": "A", "relative_intensity": 40, "raman_active": true, "kinetic_energy": "O 95%", "motion": "stretches Fe–O"}, {"frequency_cm-1": 500, "symmetry": "A", "relative_intensity": 21, "raman_active": true, "kinetic_energy": "O 96%"}, {"frequency_cm-1": 502, "symmetry": "A", "relative_intensity": 13, "raman_active": true, "kinetic_energy": "O 97%", "motion": "stretches Fe–O"}, {"frequency_cm-1": 529, "symmetry": "A", "relative_intensity": 29, "raman_active": true, "kinetic_energy": "O 96%", "motion": "stretches Sn–O"}, {"frequency_cm-1": 566, "symmetry": "A", "relative_intensity": 8, "raman_active": true, "kinetic_energy": "O 99%", "motion": "stretches Fe–O"}, {"frequency_cm-1": 601, "symmetry": "A", "relative_intensity": 10, "raman_active": true, "kinetic_energy": "O 96%", "motion": "stretches Sn–O"}, {"frequency_cm-1": 605, "symmetry": "A", "relative_intensity": 7, "raman_active": true, "kinetic_energy": "O 96%", "motion": "stretches Sn–O and Fe–O"}, {"frequency_cm-1": 666, "symmetry": "A", "relative_intensity": 1, "raman_active": true, "kinetic_energy": "O 100%", "motion": "stretches Sn–O"}]}, "ground_state": {"method": "r²SCAN+U", "program": "dft", "energy_above_hull_meV_per_atom": 30, "magnetic_order": "ferrimagnetic"}, "notes_on_the_results": {"notes": ["The Born charges, as means over directions and each element's atoms, are 2.95 for Fe, 4.11 for Sc, 4.21 for Sn and −2.37 for O. A line's dipole needn't follow from the mean Born charges, since their principal values run from 2.10 to 3.78 for Fe and from −3.22 to −1.53 for O.", "The remaining notes are on the crystal's structure and ground state.", "The lowest calculated mixture of competing phases rests on the fitted energy of Fe, with which that metal's compounds are usually off by 0.1 eV for each of its atoms, and seldom by over 0.3. Alloys and other metal-rich compounds of Fe are left out in r²SCAN+U, and one of them might lower the mixture."]}, "run_times": {"this_property": ["r²SCAN+U finite-difference Γ-point phonons with their ground state (10 atoms, 5×5×5 k-mesh, spin-polarised): 15 min on 16 vCPUs (Intel Xeon).", "r²SCAN+U single point with Berry-phase polarisation, 61 runs (10 atoms, 6×6×6 k-mesh, spin-polarised): 27 to 76 s each on 16 vCPUs (Intel Xeon), summing to 39 min.", "HSE06 single point (10 atoms, 48 k-points, spin-polarised): 5.9 min on 16 vCPUs (Intel Xeon).", "HSE06 DFPT permittivity and Born charges with their ground state (10 atoms, 48 k-points, further k-points of its own for the field's response, spin-polarised): 7.6 min on 16 vCPUs (Intel Xeon).", "Together these used 18 vCPU-hours."]}}